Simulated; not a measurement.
{"formula": "AuCrS4", "space_group": "P2/m", "property": "lattice thermal conductivity", "of": {"temperature_K": 300}, "method": {"name": "the phonons' Boltzmann equation with three-phonon, four-phonon and isotope scattering but none by spins, and wave-like tunnelling between branches, on forces from r²SCAN", "program": "The DFT code, phono3py 4.13 and FourPhonon 1.3, with our own scripts for the force constants", "known_error": "In our test of r²SCAN near 300 K on 44 crystals that are bonded in three dimensions, it lay typically 13% above single crystals' measured values and 50% above polycrystals', and one in ten was off by a factor of 2. None of those was a metal or a magnet, or held hydrogen."}, "notes": ["The conductivity is a mean over directions, for the perfect lattice as it is at 0 K, whether or not that survives to this temperature.", "The forces are those of the antiferromagnetic state that was calculated, at 0 K. Heat that the spins carry is left out, and so is their scattering of phonons. That scattering would lower the lattice's part, above all where the spins are disordered. In our test at 300 K, MnF₂, MnO and MnTe, and NiO and Fe₂O₃ with a U, came out at 0.7 to 1.4 times their measured conductivities, but Cr₂O₃ at 3.4 times.", "The strongest bonds set the cubic forces' share, which says little of a loosely held atom.", "The carriers' medians are weighted by the heat that each mode carries, and that of the free path needn't be the product of the other two. These medians follow whichever modes still carry the heat, so more scattering can raise them.", "The carriers' speed along a direction is only its part that way, and the figures that name no direction are of the mean.", "Branches are counted from the lowest at each wavevector.", "The phonons' mesh has 1,989 wavevectors, and a listed mode's share of the heat is that of all its equivalent wavevectors together. The modes nearest Γ also stand for the longer waves that the mesh misses, so their shares, and those of the lowest frequencies, depend on the mesh.", "The grains' walls are taken to scatter every phonon. The values by axis within one grain include tunnelling.", "The crystal is taken as perfectly ordered, and any mixing of its elements on one kind of site, as in a solid solution, would usually lower the conductivity, and greatly if their masses differ widely.", "An element's sites are numbered in the order in which the structure lists them.", "The heat capacity and the diffusivity too are the vibrations' alone.", "Wavevectors q are in the reciprocal axes of the conventional cell.", "The values leave out spin–orbit coupling.", "The remaining notes are on the crystal's structure and ground state.", "r²SCAN can choose the wrong magnetic order, or give one to a crystal that really has none."], "caution": "Some of these results are doubtful; see the notes after them.", "values": {"conductivity_W_per_m_K": 23, "conductivity_by_axis_W_per_m_K": {"a": 10, "b": 46, "c": 13}, "isotopically_pure_conductivity_W_per_m_K": 23, "conductivity_in_100_nm_grains_W_per_m_K": 12, "conductivity_by_axis_within_one_100_nm_grain_W_per_m_K": {"a": 5.7, "b": 25, "c": 6.5}, "frequency_below_which_heat_is_carried_in_100_nm_grains_cm-1": {"50%": 93, "90%": 176}, "percent_of_heat_by_the_lowest_three_branches_in_100_nm_grains": 63, "lattice_thermal_diffusivity_mm2_per_s": 12, "isochoric_heat_capacity_MJ_per_m3_K": 1.88, "heat_carriers": {"median_free_path_nm": 82, "median_speed_km_per_s": 2.4, "median_lifetime_ps": 35, "percent_of_heat_capacity_that_carries_half_the_heat": 4.1}, "heat_carriers_along_the_best_direction": {"median_speed_km_per_s": 2.3, "median_lifetime_ps": 34, "percent_of_heat_capacity_that_carries_half_the_heat": 3.2}, "heat_carriers_along_the_worst_direction": {"median_speed_km_per_s": 1.5, "median_lifetime_ps": 29, "percent_of_heat_capacity_that_carries_half_the_heat": 1.5}, "frequency_below_which_heat_is_carried_cm-1": {"50%": 73, "90%": 148}, "percent_of_heat_by_frequency_cm-1": {"0 to 20": 4, "20 to 40": 16, "40 to 60": 15, "60 to 80": 18, "80 to 100": 14, "100 to 120": 12, "120 to 140": 8, "140 to 160": 5, "160 to 180": 2, "180 to 200": 1, "over 200": 5}, "percent_of_heat_by_branch": {"1": 15, "2": 28, "3": 33, "4": 7, "5": 6, "6": 5, "7 to 18": 6}, "modes_that_carry_the_most_heat": [{"branch": 3, "at": "q = (0, 1/17, 0)", "equivalent_wavevectors": 2, "frequency_cm-1": 30, "speed_km_per_s": 5.3, "lifetime_ps": 180, "percent_of_heat": 1.6}, {"branch": 3, "at": "q = (0, 1/17, 1/9)", "equivalent_wavevectors": 4, "frequency_cm-1": 37, "speed_km_per_s": 4.8, "lifetime_ps": 97, "percent_of_heat": 1.2}, {"branch": 3, "at": "q = (1/13, 0, 0)", "equivalent_wavevectors": 2, "frequency_cm-1": 22, "speed_km_per_s": 3.7, "lifetime_ps": 260, "percent_of_heat": 1.1}, {"branch": 3, "at": "q = (0, 0, 1/9)", "equivalent_wavevectors": 2, "frequency_cm-1": 22, "speed_km_per_s": 4.1, "lifetime_ps": 200, "percent_of_heat": 1.0}, {"branch": 1, "at": "q = (1/13, 1/17, 0)", "equivalent_wavevectors": 4, "frequency_cm-1": 19, "speed_km_per_s": 2.7, "lifetime_ps": 250, "percent_of_heat": 0.9}, {"branch": 2, "at": "q = (0, 1/17, 1/9)", "equivalent_wavevectors": 4, "frequency_cm-1": 21, "speed_km_per_s": 2.8, "lifetime_ps": 190, "percent_of_heat": 0.8}, {"branch": 2, "at": "q = (0, 0, 1/9)", "equivalent_wavevectors": 2, "frequency_cm-1": 15, "speed_km_per_s": 2.9, "lifetime_ps": 300, "percent_of_heat": 0.7}, {"branch": 2, "at": "q = (1/13, 1/17, 0)", "equivalent_wavevectors": 4, "frequency_cm-1": 22, "speed_km_per_s": 2.7, "lifetime_ps": 160, "percent_of_heat": 0.6}], "heat_capacity_weighted_anharmonic_linewidth_percent_of_frequency": 0.52, "cubic_forces_at_classical_thermal_displacements_percent_of_harmonic": 16, "four_phonon_percent_of_heat_carrying_phonons_scattering": 5, "tunnelling_percent_of_conductivity": 0}, "structure": {"cell": {"a": 4.74, "b": 3.534, "c": 6.994, "beta": 91.5}, "sites": [["Au", "1a", 0, 0, 0], ["Cr", "1f", 0, 0.5, 0.5], ["S", "2m", 0.3203, 0, 0.4095], ["S", "2n", 0.1964, 0.5, 0.8207]], "relaxed_in": "r²SCAN", "starting_structure": "a guess, made by putting other elements into another crystal's structure, and relaxing or resizing it with learned potentials"}, "ground_state": {"method": "r²SCAN", "program": "dft", "energy_above_hull_meV_per_atom": 53, "magnetic_order": "antiferromagnetic"}, "notes_on_the_results": {"notes": ["The force constants were fitted to the forces in 118 randomly displaced supercells, without the long-range forces of Born charges, which couldn't be calculated.", "The conductivity would be 5% higher without four-phonon scattering, and 5% lower in the relaxation-time approximation.", "Our own correction for the longest sound waves, which phono3py's mesh samples poorly, gives 6% of the conductivity.", "By the fitted force constants, the lowest optical mode at Γ is 90 cm⁻¹, moving the atoms mostly along a, with 36% of its kinetic energy on Au, 34% on S (32% on S1) and 30% on Cr; and the lowest mode of the waves that double the cell, at q = (1/2, 0, 1/2), is 35 cm⁻¹, moving the atoms mostly along a, with 75% of its kinetic energy on Au and 25% on S (18% on S2). Under 40 cm⁻¹ the fit can be off by tens of cm⁻¹, and can hide a weak instability. A mode can be low because its atoms are heavy, so these shares needn't show which atom is held most loosely.", "A separate calculation of its harmonic spectrum, by frozen waves, found no imaginary mode at its own wavevectors.", "The remaining notes are on the crystal's structure and ground state.", "Calculated moments can open a gap as narrow as this crystal's in one that is really a metal, as r²SCAN's do in TaSe₂, though a real gap may also be wider."]}, "run_times": {"this_property": ["Drawing of randomly displaced supercells: 2 s on 4 vCPUs (AMD EPYC).", "r²SCAN single point, 122 runs (spin-polarised): from 22 s (48 atoms, 18 k-points) to 89 s (60 atoms, 18 k-points) on 16 vCPUs (AMD EPYC), summing to 91 min.", "PBEsol+U single point, 13 runs (12 atoms, spin-polarised): from 6 s (24 k-points, light settings) to 23 s (168 k-points) on 4 vCPUs (AMD EPYC), summing to 2.7 min.", "PBEsol+U single point, 2 runs (12 atoms, spin-polarised): 11 s (192 k-points) and 20 s (420 k-points) on 16 vCPUs (AMD EPYC).", "PBEsol+U search for the lowest filling of the orbitals, 2 runs (12 atoms, 12 k-points, spin-polarised, light settings): 4 to 5 s each on 4 vCPUs (AMD EPYC).", "PBEsol+U relaxation (12 atoms, 72 k-points, spin-polarised, 7 steps): 11 s on 16 vCPUs (AMD EPYC).", "PBEsol+U single point with band energies, 3 runs (12 atoms, 420 k-points, spin-polarised): from 17 s (bands at 32 k-points) to 29 s (bands at 297 k-points) on 16 vCPUs (AMD EPYC), summing to 63 s.", "phono3py and FourPhonon, phonon Boltzmann transport with three-phonon scattering and randomly sampled four-phonon processes, after a fit of force constants to given forces (6 atoms, 1,989 three-phonon q-points): 8.0 min on 16 vCPUs (AMD EPYC).", "Together these used 27 vCPU-hours."]}}